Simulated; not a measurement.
{"material": "amorphous SiO₂/largely crystalline HfO₂ with an oxide layer of 50% La and 50% Th", "family": "dipole layers between amorphous silica and largely crystalline hafnia", "design": {"dopant": "Th", "codopant": "La", "share": 50}, "added_cations_1e14_per_cm2": {"La": 3.63, "Th": 3.63}, "method": "Learned potentials made this structure. NEP89 quenched the two films, and PET-MAD relaxed them, and then, with every mass set to 25 u, melted the middle of the stack at 5000 K, held it at 3200 K for 4.5 ps, cooled it to 1400 K in 9 ps and then to 100 K, and relaxed it. r²SCAN in our DFT code at 500 eV (PAW, Γ point, dipole correction) then relaxed it for up to 12 steps, towards 0.12 eV/Å. Atoms tagged 0 stayed where the potentials put them, and those tagged 2 moved as one body. The undoped stacks' and crystalline oxides' values were calculated beforehand in our DFT code, with the same PAW files. A threshold shift is the vacuum step of a blank, which is the same stack with a layer of HfO₂, less this stack's.", "check_against_measurements": {"summary": "This method missed its check against measured shifts twice. At first, against the stack with no layer, only three of La, Al, Y, Mg and Sc had the right sign, where four were asked. The blank was brought in after that, and Ti, Ta, Sr and three lanthanides were tried, the last with Y standing in for them in the melt. Differences between layers were then 0.32 V off (root mean square), where 0.25 was allowed and predicting no change gives 0.44. Against the blank, ten of the 11 shifts were too negative, and two of the three measured as positive weren't reproduced. The most negative shift was about twice the largest reported for it, and for the four new elements with negative measured shifts, differences were no better than predicting none. So the check supports a large change's direction, and not its size. Most measured doses are unknown, and two values are inferred from abstracts. The other elements, and the gap, thickness and energy, are unchecked.", "properties": {"threshold shift": {"bar": "missed, with differences between layers 0.32 V off, where 0.25 was allowed and predicting no change gives 0.44, and two of three measured positive shifts not reproduced", "least_change_taken_as_resolved": "0.75 V"}}}, "limits": "There is no silicon channel, gate metal or fixed charge, and the layer was put at the interface by hand. The potentials have no explicit long-range electrostatics. PET-MAD's energies favour large dipoles more than r²SCAN's do, so it probably exaggerates differences between layers. The slab's free faces can set its gap. The melt's height is fixed by an assumed volume for each oxide, which the added thickness mostly repeats.", "zero_of_the_shifts": "The blank only adds HfO₂ to HfO₂, which should shift nothing, yet its vacuum step lies 0.26 ± 0.05 V from that of the stack with no layer, for an unknown cause. So the zero of these shifts is unsure by about that much, and those from the blank were mostly more negative than the measured ones.", "cells": 128, "threshold_shift_V": {"mean": -0.472, "standard_error": 0.069}, "added_thickness_angstrom": {"mean": 3.063, "standard_error": 0.021}, "slab_gap_r2SCAN_plus_HSE06_opening_eV": {"mean": 5.035, "standard_error": 0.041}, "energy_per_cation_from_crystalline_oxide_eV": {"mean": -0.008, "standard_error": 0.029}, "single_cells_shifts_V": [-0.23, -1.2, -1.15, -1.19, -1.12, 0.95, -0.51, -0.2, 0.7, -1.8, -1.09, -0.79, -0.03, -0.55, -2.41, 0.2, -1.98, -0.97, 0.64, -0.9, -1.06, -0.79, 0.57, -2.22, 1.21, 0.23, -0.5, -0.4, -1.03, -1.09, -0.01, -1.41, -0.62, -0.39, -0.34, 1.11, -1.96, 0.44, -0.4, -0.94, 0.53, 0.33, -1.94, -0.32, -2.76, 0.29, -0.86, 0.25, -0.14, -0.63, -0.2, -1.03, -1.11, 0.04, -1.0, 0.04, -2.48, -0.53, 0.03, -0.66, 0.33, -1.01, -0.4, -1.17, -0.18, -0.29, 0.7, -0.8, 0.47, 0.35, -0.75, -0.16, 0.1, 0.42, 0.29, -0.27, -0.47, -0.46, -0.75, -0.46, 0.09, 0.21, -0.61, -1.21, -2.02, -1.16, -1.36, -1.08, -1.13, -0.9, -0.83, -0.13, -0.07, -0.41, 1.44, -0.47, -0.88, -0.25, -0.11, -1.4, -0.99, -0.27, -0.07, 0.76, 1.1, -0.37, 0.36, 0.0, -0.44, -1.73, 0.48, -1.25, 0.07, -0.47, -0.05, -0.25, -0.61, -1.2, -0.24, -0.51, -0.68, -0.98, 0.39, -0.52, -0.31, -0.3, -0.31, 0.13], "report": "Means over 128 cells, each ± its standard error. Of its oxygens, 46% also bind Si and 52% Hf. Its depths have a standard deviation of 2.1 Å.\nTh: effective coordination number 5.7, with Th–O bonds of 2.34 Å. Of its oxygens, 40% also bind Si and 56% Hf. Its depths have a standard deviation of 2.0 Å.\nAgainst the stack with no layer, Si–O–Si bridges change by −3.0 ± 0.2 a cell, and oxygens on just one Si by +6.1 ± 0.4. Against the blank, whose HfO₂ itself opens about two bridges, they change by −1.0 ± 0.2 and +2.0 ± 0.4.\nThickness added to the stack with no layer: +3.06 ± 0.02 Å. The melt was held 3.14 Å taller, by an assumed 43.2 Å³ for each added cation with its oxygen, so this thickness mostly repeats an input.\nGap of the whole slab: 5.04 ± 0.04 eV, against 5.09 in the blank. It is r²SCAN's mean of 3.99 eV, plus the 1.05 eV that HSE06 adds in 4 of the cells.\nIn r²SCAN the highest filled state lies 94% on O, with 28% in the two unmelted outer layers. In r²SCAN the lowest empty state lies 43% on O, 36% on Hf, 10% on La, 7% on Th, with 50% in the two unmelted outer layers. A state's shares are as our DFT code divides it among the atoms, and another division would give other shares.\nEnergy to take in a cation from La₂O₃ (space group 164, relaxed in r²SCAN in VASP) and ThO₂ (space group 225, relaxed in r²SCAN in VASP): −0.01 ± 0.03 eV. It includes what the fast quench leaves in the glass.\nr²SCAN's root mean square force on the melted atoms was 0.21 eV/Å before it relaxed them. The largest force left in a cell has a median of 0.10 eV/Å, and is at most 1.80.", "run_times": ["melt and quench of 2 cells with the learned potential PET-MAD, 64 runs (166 atoms): 2,621 to 6,286 s each on 4 vCPUs (AMD EPYC, Intel Xeon).", "r²SCAN relaxation in our DFT code, 128 runs (166 atoms): 142 to 2,035 s each on 16 vCPUs (AMD EPYC, Intel Xeon).", "HSE06 single point in our DFT code, 4 runs (166 atoms): 445 to 639 s each on 16 vCPUs (AMD EPYC)."]}